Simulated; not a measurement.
{"formula": "Ca3Ni2O6", "space_group": "I4/mmm", "property": "altermagnetism and spin splitting", "method": {"name": "r²SCAN+U (U = 2.4 eV on Ni)", "program": "dft", "known_error": "Its classing of a given order agreed with a second analysis for all 137 antiferromagnets in our tests, so it is as sure as the calculated order and structure."}, "notes": ["In the calculated order, spins are parallel out to 3.70 Å, and opposed in all of the Ni–Ni pairs at 3.72 Å and in half at 5.24 Å. The real crystal's pattern can be another.", "The remaining notes are on the crystal's structure and ground state.", "r²SCAN+U can choose the wrong magnetic order, or give one to a crystal that really has none."], "caution": "The crystal's structure or ground state is in some doubt; see the notes after the results.", "structure": {"cell": {"a": 3.702, "c": 18.864}, "sites": [["Ca", "2a", 0, 0, 0], ["Ca", "4e", 0, 0, 0.1817], ["Ni", "4e", 0, 0, 0.4014], ["O", "4e", 0, 0, 0.3008], ["O", "8g", 0, 0.5, 0.0826]], "relaxed_in": "r²SCAN+U (U = 2.4 eV on Ni)", "starting_structure": "a guess, made by putting other elements into a known structure and scaling its cell"}, "values": {"is_altermagnet": false, "largest_spin_moment_within_a_sphere_μB": 1.02}, "ground_state": {"method": "r²SCAN+U", "program": "dft", "energy_above_hull_meV_per_atom": 98, "magnetic_order": "antiferromagnetic"}, "notes_on_the_results": {"notes": ["It isn't an altermagnet, since a translation takes one spin's atoms to the other's, which makes the two spins' bands the same at every k-point. None of the orders that were searched is one.", "The remaining notes are on the crystal's structure and ground state.", "The crystal lies 98 meV per atom above another structure of this formula, one built by analogy in space group R-3c.", "The Ni ions lie on a symmetry axis and, by a rough count from the net moment, may have their d level partly filled, and no run started from a Jahn–Teller distortion that alternates from ion to ion. So r²SCAN+U could have missed a gap that needs such a distortion, or an order of the orbitals or charges.", "The crystal comes out as a metal with its U, which suits insulators: a U favours moments, and an order of charges or orbitals that would open a gap can be missed."]}}